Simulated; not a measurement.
{"formula": "Y3Ni6Zn5", "space_group": "Immm", "property": "relaxed structure and formation energy", "method": {"name": "r²SCAN", "program": "dft", "known_error": "On alloys and other crystals with few anions or none in our tests, it missed measured formation enthalpies by 0.05 eV per atom and volumes by 1.5% on average. Its competing phases and elements may have used any of our builds. Put on one zero, their energies agreed within 0.13 meV per atom in nine of ten, but about one magnetic run in fifty ended in another state."}, "notes": ["A learned potential took the relaxation's first steps, and DFT finished it. No distortion of lower symmetry was looked for, except any that an order of spins or orbitals brings, so the crystal may be unstable against one.", "The hull is built from a list of measured and predicted phases of these elements, in the same method. Most of those were relaxed by a learned potential and then loosely by DFT, which in a few left the potential's cell as it was.", "In our tests the cohesive energies of 22 transition metals missed by 0.4 eV per atom on average, and a compound carries its elements' errors in proportion.", "The states at the Fermi level are averaged over about 0.1 eV.", "A label such as Y1 counts that element's sites, in the structure's order.", "The formation energy is relative to hcp Y (ferromagnetic in r²SCAN, unlike the real metal; the moments lower that metal by about 40 meV per Y atom), ferromagnetic fcc Ni and hcp Zn.", "Our list of phases has no other structure of this formula, so none was compared."], "structure": {"cell": {"a": 4.121, "b": 8.745, "c": 12.042}, "sites": [["Y", "2a", 0, 0, 0], ["Y", "4i", 0, 0, 0.3187], ["Ni", "4h", 0, 0.2101, 0.5], ["Ni", "8l", 0, 0.2738, 0.1099], ["Zn", "2d", 0.5, 0, 0.5], ["Zn", "8l", 0, 0.3422, 0.318]], "relaxed_in": "r²SCAN", "before_relaxation": {"source": "a calculated one from the Alexandria database", "space_group": "Immm", "cell": {"a": 4.162, "b": 8.809, "c": 12.216}, "sites": [["Y", "2a", 0, 0, 0], ["Y", "4i", 0, 0, 0.3196], ["Ni", "4h", 0, 0.2105, 0.5], ["Ni", "8l", 0, 0.2737, 0.1116], ["Zn", "2d", 0.5, 0, 0.5], ["Zn", "8l", 0, 0.3449, 0.3186]]}}, "values": {"formation_energy_eV_per_atom": -0.383, "energy_above_hull_meV_per_atom": 29, "cohesive_energy_eV_per_atom": 3.79, "band_gap_eV": 0.0, "states_at_fermi_level_per_eV_per_atom": 0.62, "unenhanced_sommerfeld_coefficient_mJ_per_K2_per_mol_of_atoms": 1.45, "density_g_per_cm3": 7.24, "volume_Å3_per_atom": 15.5, "magnetic_order": "none", "dimensions_of_bonding": 3, "is_polar": false, "nearest_neighbours_Å": {"Ni–Zn": 2.38, "Ni–Ni": 2.45, "Y–Ni": 2.74}, "neighbours": {"Y1": "8 Ni (4 at 2.74 and 4 at 3.27 Å) and 8 Zn at 3.31 Å", "Y2": "6 Ni (2 at 2.85 and 4 at 2.98 Å) and 8 Zn (4 at 2.98, 2 at 2.99 and 2 at 3.00 Å)", "Ni1": "4 Ni at 2.45 Å, 4 Zn (2 at 2.48 and 2 at 2.76 Å) and 4 Y (2 at 2.85 and 2 at 3.27 Å)", "Ni2": "4 Zn (1 at 2.38, 2 at 2.46 and 1 at 2.58 Å), 3 Ni (2 at 2.45 and 1 at 2.65 Å) and 3 Y (1 at 2.74 and 2 at 2.98 Å)", "Zn1": "8 Ni (4 at 2.38 and 4 at 2.76 Å) and 4 Y at 3.00 Å", "Zn2": "4 Ni (2 at 2.46, 1 at 2.48 and 1 at 2.58 Å), 3 Zn (1 at 2.76 and 2 at 3.09 Å) and 5 Y (2 at 2.98, 1 at 2.99 and 2 at 3.31 Å)"}, "shortest_distances_of_other_pairs_Å": {"Y–Y": 3.84}, "lowest_mixture_of_other_formulas": [{"formula": "YNi2Zn3", "space_group": "P6/mmm", "share_of_atoms": 0.551, "formation_energy_eV_per_atom": -0.407, "structure_is_by_analogy": true}, {"formula": "Y3Ni6Zn2", "space_group": "Im-3m", "share_of_atoms": 0.449, "formation_energy_eV_per_atom": -0.42, "structure_is_from": "Alexandria"}], "energy_above_that_mixture_meV_per_atom": 29}, "notes_on_the_results": {"notes": ["The relaxed crystal is itself among the listed phases, one from Alexandria.", "No lower state came from starting with parallel or opposed spins."]}, "run_times": {"relaxation_and_ground_state": ["The learned potential PET-OMat, first guess at the structure, which DFT may not use (14 atoms): 12 s on 4 vCPUs (Intel Xeon).", "r²SCAN single point, 11 runs: from 12 s (14 atoms, 144 k-points, spin-polarised, light settings) to 1.8 min (14 atoms, 384 k-points) on 4 vCPUs, summing to 7.4 min.", "r²SCAN relaxation, 2 runs (14 atoms): 36 s (384 k-points, 4 steps) and 64 s (189 k-points, 6 steps) on 4 vCPUs (Intel Xeon).", "r²SCAN single point with band energies (14 atoms, 288 k-points, bands at 193 k-points): 66 s on 4 vCPUs (Intel Xeon Platinum 8259CL).", "Together these used 41 vCPU-minutes."]}}